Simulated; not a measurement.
{"formula": "AuV2O6", "space_group": "C2/c", "property": "relaxed structure and formation energy", "method": {"name": "r²SCAN+U (U = 1 eV on V)", "program": "dft", "known_error": "On oxides and halides with a U in our tests, it missed measured formation enthalpies by 0.03 eV per atom and volumes by 1% on average. Its competing phases and elements may have used any of our builds. Put on one zero, their energies agreed within 0.13 meV per atom in nine of ten, but about one magnetic run in fifty ended in another state."}, "notes": ["A learned potential took the relaxation's first steps, and DFT finished it. No distortion of lower symmetry was looked for, except any that an order of spins or orbitals brings, so the crystal may be unstable against one.", "The values with spin–orbit coupling rest on a further run, with no atom moved and the spins started along c. All the others leave it out.", "The hull is built from a list of measured and predicted phases of these elements, in the same method. Most of those were relaxed by a learned potential and then loosely by DFT, which in a few left the potential's cell as it was.", "The energies of the metals with a U, and of O₂, F₂ and Cl₂, each have a shift that is fitted to measured formation enthalpies.", "A label such as O1 counts that element's sites, in the structure's order.", "The formation energy is relative to fcc Au, V's fitted energy and O₂'s fitted energy.", "Its gap is called direct or indirect in the zone of the magnetic cell, which is twice as large as the crystal's primitive cell and folds its bands.", "r²SCAN+U can choose the wrong magnetic order, or give one to a crystal that really has none."], "caution": "Some of these results are doubtful; see the notes after them.", "structure": {"cell": {"a": 12.216, "b": 8.086, "c": 5.919, "beta": 117.43}, "sites": [["Au", "4e", 0, 0.1793, 0.25], ["V", "8f", 0.2246, 0.3964, 0.2287], ["O", "8f", 0.1248, 0.1444, 0.6274], ["O", "8f", 0.1531, 0.2121, 0.1857], ["O", "8f", 0.178, 0.4865, 0.923]], "relaxed_in": "r²SCAN+U (U = 1 eV on V)", "before_relaxation": {"source": "a calculated one from the Alexandria database", "space_group": "C2/c", "cell": {"a": 12.48, "b": 8.461, "c": 6.007, "beta": 117.55}, "sites": [["Au", "4e", 0, 0.1863, 0.25], ["V", "8f", 0.2236, 0.3965, 0.2301], ["O", "8f", 0.126, 0.1446, 0.6233], ["O", "8f", 0.1508, 0.2176, 0.1845], ["O", "8f", 0.1798, 0.4869, 0.9259]]}}, "values": {"formation_energy_eV_per_atom": -1.736, "energy_above_hull_meV_per_atom": 93, "band_gap_eV": 0.37, "gap_is_direct": true, "least_direct_gap_eV": 0.37, "density_g_per_cm3": 5.05, "volume_Å3_per_atom": 14.42, "magnetic_order": "antiferromagnetic", "kind_of_order_is_decided_in_this_method": true, "net_moment_μB_per_formula_unit": 0.0, "formation_energy_with_spin_orbit_eV_per_atom": -1.739, "band_gap_with_spin_orbit_eV": 0.32, "dimensions_of_bonding": 3, "is_polar": false, "nearest_neighbours_Å": {"V–O": 1.67, "Au–O": 2.06}, "neighbours": {"Au": "4 O (2 at 2.06 and 2 at 2.09 Å) [AuO₄, with angles of 86, 96, 164 and 165°]", "V": "4 O at 1.67 to 1.78 Å [VO₄ tetrahedron, angles 106 to 113°]", "O1": "1 V at 1.67 Å and 1 Au at 2.06 Å (V–O–Au 132°)", "O2": "1 V at 1.69 Å and 1 Au at 2.09 Å (V–O–Au 122°)", "O3": "2 V at 1.77 and 1.78 Å (146° apart)"}, "shortest_distances_of_other_pairs_Å": {"Au–V": 3.31, "V–V": 3.4}, "lowest_mixture_of_other_formulas": [{"formula": "V2O5", "space_group": "P4/n", "share_of_atoms": 0.778, "formation_energy_eV_per_atom": -2.296, "structure_is_from": "our own calculations"}, {"formula": "Au2O3", "space_group": "Fdd2", "share_of_atoms": 0.185, "formation_energy_eV_per_atom": -0.233, "structure_is_from": "the Materials Project"}, {"formula": "Au", "share_of_atoms": 0.037}], "energy_above_that_mixture_meV_per_atom": 93}, "notes_on_the_results": {"notes": ["Through its 4 O, Au shares corners with 4 V. Through its 4 O, V shares corners with 2 Au and 2 V (V–O–V 146°).", "Another structure of this formula, one built by analogy with a form of CuV₂O₆, in space group P-1, lies 41 meV per atom below the crystal. That structure has a formation energy of −1.776 eV per atom and 13.7 Å³ per atom, and is listed with 9 atoms in its primitive cell. On its own mesh of k-points, that structure's gap is 0.4 eV in r²SCAN+U (a full calculation may find another magnetic order, and a gap that differs by about 1 eV).", "The V₂O₅ in the mixture lies 11 meV per atom below a measured form, which is in space group Pmmn (COD 2020756).", "Occupations of the d shells' natural orbitals, out of 1 for each spin, with U = 1 eV on V: V, 0.36, 0.35, 0.32, 0.31, 0.28 in both spins.", "Spin–orbit coupling changes the gap by at most a third, and on average narrows the direct gaps by under a third of the least one, so the bands are taken not to be inverted by it. Its band edges weren't searched for again with spin–orbit coupling, so its gap with that may be too wide.", "The crystal has moments on Au, which has no U, and in our tests on such compounds the gap in r²SCAN+U was typically a third of HSE06's."]}, "run_times": {"relaxation_and_ground_state": ["The learned potential PET-OMat, first guess at the structure, which DFT may not use (18 atoms): 12 s on 4 vCPUs (AMD EPYC).", "r²SCAN+U single point, 3 runs (18 atoms): from 12 s (75 k-points, light settings) to 34 s (80 k-points, light settings) on 4 vCPUs, summing to 61 s.", "r²SCAN+U single point, 9 runs: from 5 s (18 atoms, 75 k-points, spin-polarised, light settings) to 52 s (36 atoms, 180 k-points, spin-polarised) on 16 vCPUs, summing to 2.9 min.", "r²SCAN+U relaxation, 3 runs (spin-polarised): from 47 s (18 atoms, 144 k-points, 9 steps) to 98 s (18 atoms, 144 k-points, 8 steps) on 16 vCPUs, summing to 3.2 min.", "r²SCAN+U single point with band energies, 3 runs (36 atoms, spin-polarised): from 11 s (24 k-points, bands at 11 k-points) to 1.9 min (180 k-points, bands at 93 k-points) on 16 vCPUs (AMD EPYC), summing to 2.8 min.", "r²SCAN+U+SOC single point with band energies (36 atoms, 24 k-points, bands at 11 k-points): 59 s on 16 vCPUs (AMD EPYC).", "Together these used 2.7 vCPU-hours."]}}